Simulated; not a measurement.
{"formula": "C14H8N6Ni2", "space_group": "C2/c", "property": "orbital make-up of the electronic states", "method": {"name": "r²SCAN+rVV10, with Löwdin's projections of the states", "program": "our DFT code", "known_error": "In our tests on 61 crystals, our DFT code and VASP agreed within 0.05 eV on a centre and 1 point on a share nine times in ten, but another choice of orbitals often changes a share by 10 to 60% of itself, and typically moves a centre by 0.1 eV, or by 0.3 for an early metal's d and 0.7 for a metal's p."}, "notes": ["Our DFT code projects the states on free atoms' orbitals, made orthogonal by Löwdin's method, and our own script averages over energy, so counts and shares are approximate.", "A shell's centre is the mean energy of the middle 80% of its filled states, over all its element's atoms, and its marks are the means around their 10% and 90% points. Its count includes its share of the bonds, so a formally empty shell has one too.", "Energies are from the valence-band top, and states are counted down to −12 eV. A shell may have gaps between its marks, so its centre is a mean and needn't be a level. Weight in a distant band can pull a mark far out, and the centre too.", "The shares of the highest filled and the lowest empty state are means over any states that are degenerate with them. Those within 0.3 eV can differ, since a flatter band nearby can outweigh that state.", "The rest of the states lies in shells that aren't named, such as most elements' outer s, or in no orbital, as between the atoms. Most metals' empty p shells aren't projected on, so their neighbours' counts and shares take in part of that weight.", "The remaining notes are on the crystal's structure and ground state.", "Without a U, the gap in r²SCAN+rVV10 of a compound with moments on an open d shell can be several times too narrow.", "r²SCAN+rVV10 can choose the wrong magnetic order, or give one to a crystal that really has none."], "caution": "Some of these results are doubtful; see the notes after them.", "values": {"filled_shells": {"Ni 3d": {"electrons_per_atom": 8.4, "centre_eV": -1.47, "lower_mark_eV": -4.9, "upper_mark_eV": -0.2}, "C 2p": {"electrons_per_atom": 2.7, "centre_eV": -4.73, "lower_mark_eV": -9.4, "upper_mark_eV": -1.6}, "N 2p": {"electrons_per_atom": 3.7, "centre_eV": -3.88, "lower_mark_eV": -7.5, "upper_mark_eV": -1.5}, "H 1s": {"electrons_per_atom": 0.7, "centre_eV": -6.12, "lower_mark_eV": -10.4, "upper_mark_eV": -3.2}}, "shares_within_0.3_eV_of_the_valence_band_top_percent": {"Ni 3d": 67, "N 2p": 13, "C 2p": 9, "H 1s": 1, "the rest": 10}, "shares_within_0.3_eV_of_the_conduction_band_bottom_percent": {"C 2p": 61, "N 2p": 24, "Ni 3d": 9, "the rest": 6}, "shares_of_the_highest_filled_state_percent": {"Ni 3d": 55, "N 2p": 20, "C 2p": 11, "H 1s": 2, "the rest": 12}, "shares_of_the_lowest_empty_state_percent": {"C 2p": 60, "N 2p": 22, "Ni 3d": 10, "the rest": 7}, "other_spins_edge_below_the_valence_band_top_eV": 0.08, "other_spins_edge_above_the_conduction_band_bottom_eV": 0.04, "top_and_bottom_have_opposite_spins": true}, "structure": {"cell": {"a": 6.464, "b": 16.583, "c": 11.714, "beta": 91.54}, "sites": [["Ni", "4a", 0, 0, 0], ["Ni", "4e", 0, 0.3689, 0.25], ["C", "8f", 0.0458, 0.2919, 0.9006], ["C", "8f", 0.0949, 0.1977, 0.217], ["C", "8f", 0.1235, 0.3676, 0.8758], ["C", "8f", 0.1545, 0.2245, 0.8658], ["C", "8f", 0.1807, 0.0737, 0.5643], ["C", "8f", 0.1951, 0.1272, 0.1844], ["C", "8f", 0.1951, 0.0281, 0.8963], ["N", "8f", 0.169, 0.2711, 0.1902], ["N", "8f", 0.1818, 0.4494, 0.1668], ["N", "8f", 0.2044, 0.3829, 0.3887], ["H", "8f", 0.0435, 0.4218, 0.9011], ["H", "8f", 0.0959, 0.2845, 0.5535], ["H", "8f", 0.0987, 0.1647, 0.8834], ["H", "8f", 0.1357, 0.0688, 0.208]], "relaxed_in": "r²SCAN+rVV10", "starting_structure": "a measured one from the Crystallography Open Database"}, "ground_state": {"method": "r²SCAN+rVV10", "program": "our DFT code", "energy_above_hull_meV_per_atom": 227, "magnetic_order": "ferromagnetic", "kind_of_order_is_decided_in_this_method": false}, "notes_on_the_results": {"notes": ["What a shell has below the lowest energy that is counted, as in the 2s bands of N, O and F, is left out, so its count can be short. That limit may run through a band here, so the marks and centres of H 1s may depend on it.", "The remaining notes are on the crystal's structure and ground state.", "The magnetic order is undecided, since the lowest states are too close to rank with confidence."]}, "run_times": {"this_property": ["Our DFT code, r²SCAN+rVV10 single point with density of states (60 atoms, 48 k-points, 405-point k-mesh for the density of states, spin-polarised): 6.3 min on 16 vCPUs (AMD EPYC)."]}}